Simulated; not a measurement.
{"formula": "YAlCO", "space_group": "P6_3mc", "property": "large polarons", "method": {"name": "r²SCAN, by Fröhlich's model and Feynman's solution of it, from the band masses, the Born charges and the vibrations at Γ", "program": "dft", "known_error": "In our tests on six simple semiconductors and halides, the electrons' coupling lay within 20% of the value that follows from measurements in five (listed by Devreese, arXiv:cond-mat/0004497) and was half of it in CuCl (whose measured phonon we took from memory), and holes, edges of d or f bands and compounds of Pb, Bi or Po weren't tested."}, "notes": ["Masses are in electron masses, at the polar phonons' energy from each band edge, and α is the Fröhlich coupling. The model leaves out short-range forces, which can trap a carrier whatever its α.", "The remaining notes are on the crystal's structure and ground state.", "The gap in r²SCAN is typically 20 to 30% too narrow, by our tests."], "structure": {"cell": {"a": 3.44, "c": 10.445}, "sites": [["Y", "2b", "1/3", "2/3", 0], ["Al", "2a", 0, 0, 0.2208], ["C", "2b", "1/3", "2/3", 0.65], ["O", "2a", 0, 0, 0.3929]], "relaxed_in": "r²SCAN", "starting_structure": "a calculated one, made by putting other elements into a structure from the Materials Project or the Crystallography Open Database and relaxing it with the learned potential PET-OMat"}, "values": {"electron_frohlich_coupling": 1.0, "electron_polaron_binding_meV": 76, "electron_polaron_mass_m_e": 0.62, "hole_frohlich_coupling": 1.22, "hole_polaron_binding_meV": 94, "hole_polaron_mass_m_e": 1.3, "mean_longitudinal_polar_phonon_meV": 75}, "ground_state": {"method": "r²SCAN", "program": "dft", "energy_above_hull_meV_per_atom": 23, "magnetic_order": "none"}, "notes_on_the_results": {"notes": ["ε∞ is 6.73 and ε₀ is 17.4, and 1/ε∞ − 1/ε₀, as a mean over directions, is 0.0918. The longitudinal polar modes that screen most lie between 51 and 96 meV.", "Electrons, at M: the conductivity mass is 0.50, and α uses ⟨√m⟩² = 0.63. Summed over the polar modes, α is 1.00, and with a mean phonon of 75 meV the length √(ħ/2mω) is 9.0 Å. The polaron is bound by 76.5 meV, and its mass is 0.62. With the band's anisotropy, the coupling is taken to add to the polaron's mass as α = 1.27 would in a round band. By direction and band, the masses run from about 0.22 to 1.5 or more, so one mass stands for them only roughly.", "Holes, at Γ: the conductivity mass is 0.99, and α uses ⟨√m⟩² = 0.93, over 2 bands. Summed over the polar modes, α is 1.22, and with a mean phonon of 75 meV the length √(ħ/2mω) is 7.4 Å. The polaron is bound by 93.7 meV, and its mass is 1.3. With the band's anisotropy, the coupling is taken to add to the polaron's mass as α = 1.37 would in a round band. By direction and band, the masses run from about 0.28 to 3.1 or more, so one mass stands for them only roughly."]}, "run_times": {"this_property": ["r²SCAN DFPT Γ-point phonons, permittivity and Born charges with their ground state (8 atoms, 192 k-points, further k-points of its own for the field's response): 21 s on 16 vCPUs (Intel Xeon).", "r²SCAN single point with band energies, 2 runs (8 atoms, 147 k-points): 5 s (bands at 42 k-points) and 11 s (bands at 49 k-points) on 4 vCPUs.", "Together these used 6.7 vCPU-minutes."]}}